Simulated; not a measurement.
{"formula": "Tb3AcS6", "space_group": "P2_1/m", "property": "band gap", "method": {"name": "HSE06, without phonons or spin–orbit coupling, but for the values that name the coupling", "program": "our DFT code", "known_error": "In our tests on six semiconductors with 4f electrons in the core, HSE06's gap was narrower than the measured one, mostly an edge of absorption, by 0.35 eV on average and by up to 0.6."}, "notes": ["Real 4f levels can lie within the gap, and absorb light below it.", "The remaining notes are on the crystal's structure and ground state.", "Tb is calculated as trivalent, with its 4f electrons held in the core, so their moment and levels are left out. Its PAW file is pslibrary's, regenerated with an added f projector that was set by agreement with VASP.", "The ground state's values with spin–orbit coupling are our DFT code's without it, plus the changes that VASP finds in r²SCAN, since our DFT code can't add it with our PAW files that hold 4f electrons in the core."], "structure": {"cell": {"a": 11.158, "b": 4.058, "c": 11.48, "beta": 108.94}, "sites": [["Tb", "2e", 0.0477, 0.25, 0.1662], ["Tb", "2e", 0.3379, 0.25, 0.9102], ["Tb", "2e", 0.8228, 0.25, 0.4988], ["Ac", "2e", 0.4446, 0.25, 0.3019], ["S", "2e", 0.0202, 0.25, 0.3896], ["S", "2e", 0.1102, 0.25, 0.9492], ["S", "2e", 0.3747, 0.25, 0.5367], ["S", "2e", 0.5832, 0.25, 0.9111], ["S", "2e", 0.7008, 0.25, 0.2482], ["S", "2e", 0.7774, 0.25, 0.732]], "relaxed_in": "r²SCAN+rVV10", "starting_structure": "a calculated one from the Alexandria database"}, "values": {"band_gap_eV": 1.94, "gap_type": "direct", "valence_top_at": "Γ", "conduction_bottom_at": "Γ", "least_direct_gap_eV": 1.94, "band_gap_with_spin_orbit_eV": 1.91, "least_direct_gap_with_spin_orbit_eV": 1.91}, "ground_state": {"method": "r²SCAN+rVV10", "program": "our DFT code", "energy_above_hull_meV_per_atom": 0, "band_gap_eV": 1.45, "band_gap_with_spin_orbit_eV": 1.42, "magnetic_order_without_4f_moments": "none"}, "notes_on_the_results": {"notes": ["The gap with spin–orbit coupling is HSE06's, less the 0.03 eV that the coupling takes from the gap in VASP's r²SCAN on this structure. That is only an estimate. The least direct gap with it is estimated in the same way. The coupling can't be added in our DFT code, since our PAW files with 4f electrons in the core are only scalar-relativistic."]}, "run_times": {"this_property": ["Our DFT code, HSE06 single point with band energies (20 atoms, 18 k-points, bands at 3 k-points): 4.5 min on 32 vCPUs (Intel Xeon)."]}}